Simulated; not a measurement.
{"formula": "Cr3Pt", "space_group": "Pm-3n", "property": "magnetic moments under pressure", "method": {"name": "r²SCAN, from cells of slightly less and more volume with the shape and atoms relaxed, at 0 K", "program": "dft", "known_error": "In our tests of r²SCAN on three strongly magnetic metals, the net moment's fall with pressure was within 12% of the measured one in two of them, but three times too small in YFe₂, and in 29 crystals whose d ln m/d ln V was 1 or more, another meta-GGA found no magnetic order in half, and typically differed by a factor of two in the rest."}, "notes": ["r²SCAN can give V, Cr or Mn moments that are too large, or that the real metal lacks, and may then make it far too soft. In one test, on ten metals in which a third or more of the atoms were of those elements and had at least 1 μB, three bulk moduli were 24 to 43% below the measured ones, and the rest within 18%.", "The values leave out spin–orbit coupling.", "The remaining notes are on the crystal's structure and ground state.", "r²SCAN puts the magnetic metals Cr, Fe and Co too low in energy beside many of their compounds, so one that has been made can seem unstable, most of all where that element is among its competing phases.", "r²SCAN can give a metal moments that are too large, or that the real one lacks, and can choose the wrong order.", "r²SCAN's large moments on Cr made several metals' volumes over 5% too large in our tests."], "caution": "The crystal's structure or ground state is in some doubt; see the notes after the results.", "structure": {"cell": {"a": 4.814}, "sites": [["Cr", "6c", 0.25, 0, 0.5], ["Pt", "2a", 0, 0, 0]], "relaxed_in": "r²SCAN", "starting_structure": "a measured one from the Crystallography Open Database"}, "values": {"log_moment_slope_with_log_volume": 1.69, "hydrostatic_bulk_modulus_GPa": 121}, "ground_state": {"method": "r²SCAN", "program": "dft", "energy_above_hull_meV_per_atom": 93, "magnetic_order": "antiferromagnetic"}, "notes_on_the_results": {"notes": ["With 2% less and more volume (steps of 0.02 in ln V), and the shape and atoms relaxed, in the same magnetic order, the pressure changes by +2.61 and −2.22 GPa, which is a bulk modulus of 121 GPa.", "The integral of the spin density's size, which is 2.28 μB per atom, changes by −3.35% when squeezed and by +3.40% when stretched, so d ln m/d ln V is 1.69.", "The remaining notes are on the crystal's structure and ground state.", "Its volume ends 7% larger than in the measured structure from which it began, which is beyond the usual error.", "In its magnetic order, a distortion strains the crystal by up to 0.5% and shifts atoms by up to 0.02 Å, which is averaged out in the structure that is given."]}, "run_times": {"this_property": ["r²SCAN relaxation in a fixed cell, 5 runs (8 atoms, 864 k-points, spin-polarised): from 32 s to 67 s (both of those: 1 step) on 16 vCPUs, summing to 3.9 min."]}}